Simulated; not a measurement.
{"formula": "CsCrP2Se3S4", "space_group": "C2", "property": "Bader charges", "method": {"name": "r²SCAN+rVV10, with Bader's analysis of the density", "program": "our DFT code", "known_error": "In our tests on over 100 crystals, our DFT code's and VASP's mean charges of an element differed by 0.01 e in the median, and by about 0.3 e at most, in perchlorates, where our DFT code's match a calculation with all the electrons."}, "notes": ["Sites are numbered by element in the order of the structure's list, and are given only where an element's atoms differ by 0.05 e or more.", "A Bader charge is not an oxidation state: in a salt it's usually smaller, and in an alloy it also counts how the atoms share the space.", "Our own script averages the atoms' charges, and gives any maximum of the density on a bond between two like atoms of a non-metal or metalloid to those atoms.", "The remaining notes are on the crystal's structure and ground state.", "Without a U, the gap in r²SCAN+rVV10 of a compound with moments on an open d shell can be several times too narrow.", "r²SCAN+rVV10 can choose the wrong magnetic order, or give one to a crystal that really has none."], "values": {"mean_charges_e": {"Cs": 0.84, "Cr": 1.37, "P": 1.13, "Se": -0.41, "S": -0.81}, "charges_of_unlike_sites_e": {"Se1": -0.27, "Se2": -0.47, "S1": -0.84, "S2": -0.79}, "mean_basin_volumes_Å3": {"Cs": 37.6, "Cr": 10.2, "P": 12.3, "Se": 31.8, "S": 30.1}}, "structure": {"cell": {"a": 8.902, "b": 9.66, "c": 6.872, "beta": 96.84}, "sites": [["Cs", "2a", 0, 0, 0], ["Cr", "2b", 0, 0.6115, 0.5], ["P", "4c", 0.2038, 0.2668, 0.5774], ["Se", "2b", 0, 0.1231, 0.5], ["Se", "4c", 0.1535, 0.6381, 0.2134], ["S", "4c", 0.1432, 0.4418, 0.7074], ["S", "4c", 0.1764, 0.783, 0.6541]], "relaxed_in": "r²SCAN+rVV10", "starting_structure": "a calculated one from the Open Quantum Materials Database"}, "ground_state": {"method": "r²SCAN+rVV10", "program": "our DFT code", "energy_above_hull_meV_per_atom": 1, "magnetic_order": "antiferromagnetic"}, "run_times": {"this_property": ["Our DFT code, r²SCAN+rVV10 single point with Bader charges (22 atoms, 72 k-points, spin-polarised): 66 s on 16 vCPUs (AMD EPYC)."]}}